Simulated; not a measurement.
{"formula": "NbVAs", "space_group": "Pnma", "property": "optical response and colour of a metal", "method": {"name": "r²SCAN", "program": "dft", "known_error": "In our tests on 21 metals, its reflectance near 633 nm missed the measured one by 4 percentage points in the median, but by 19 to 28 in copper, TiN and AuAl₂, and in an earlier test by 38 in VN."}, "notes": ["The spectrum is that of independent particles, without local fields or spin–orbit coupling. The free electrons' damping isn't calculated, but taken as 0.1 eV. The transitions between bands are smeared by 0.1 eV, and their lifetimes, which would smooth peaks and dips, are left out.", "A reflectance is a flat surface's at normal incidence, and the colour is that of its mirror reflection in daylight. They and ε are means over polarisations. The film is free-standing and has that mean ε, and the sunlight is AM1.5G. The sphere is far smaller than the wavelength, and a value for a range is a mean over photon energy.", "The lowest plasmon is taken as the first energy at which ε₁ rises through zero with an ε₂ under 2, or under 5 if that zero is sharp. The strongest peak of energy loss can lie far higher. Over 8 eV ε₁ often grazes zero, so the plasmon can be many eV wide, and another zero could have counted. Its energy hasn't been tested against measurement."], "values": {"unscreened_plasma_energy_of_free_electrons_eV": 3.81, "least_unscreened_plasma_energy_over_polarisations_eV": 3.6, "polarisation_of_plasmon_and_onset": "along a", "lowest_plasmon_eV": 21.37, "interband_onset_eV": null, "reflectance_percent": {"450 nm": 53, "550 nm": 54, "633 nm": 58, "650 nm": 59}, "permittivity_at_633_nm": {"ε1": -2.6, "ε2": 23}, "interband_ε2": {"0.5 eV": 93, "0.75 eV": 61, "1 eV": 37, "1.25 eV": 31, "1.5 eV": 30, "2 eV": 22, "3 eV": 18, "5 eV": 8.8}, "plasmonic_quality_−ε1/ε2_at_633_nm": 0.11, "colour_CIELAB": {"L*": 79, "a*": 3, "b*": 2, "C*": 3}, "sunlight_absorbed_by_an_opaque_piece_percent": 39, "daylight_through_a_10_nm_film_percent": 22, "width_of_hyperbolic_range_eV": 0.0, "absorption_of_a_small_sphere_in_water_um2_per_um3": {"400 to 700 nm": 13, "700 to 1350 nm": 4.5}, "mean_interband_ε2_from_800_to_2500_nm": 46}, "structure": {"cell": {"a": 6.582, "b": 3.491, "c": 7.924}, "sites": [["Nb", "4c", 0.0446, 0.25, 0.1653], ["V", "4c", 0.1327, 0.25, 0.5575], ["As", "4c", 0.2561, 0.25, 0.8597]], "relaxed_in": "r²SCAN", "starting_structure": "a guess, made by putting other elements into another crystal's structure, and relaxing or resizing it with learned potentials"}, "ground_state": {"method": "r²SCAN", "program": "dft", "energy_above_hull_meV_per_atom": 0, "magnetic_order": "none"}, "notes_on_the_results": {"notes": ["The free electrons' plasma energy is 3.81 eV (4.2 along a, 3.6 along b and 3.6 along c). The plasmon is given for light polarised along a, where the crystal conducts best. That polarisation's ε₁ first rises through zero at 2.04 eV, but with an ε₂ of 21 that is too damped to count as a plasmon. The lowest zero that is sharp, or has little loss, is the plasmon at 21.37 eV.", "Up to 8 eV, the mean ε₂ of the transitions between bands has a local peak of 11 at 6.5 eV. For light polarised along a, the ε₂ of the transitions between bands is already over 1 at 0.3 eV, the lowest energy that is looked at, so no onset is given. A clear window, in which it stays under 1 just above the plasmon, is looked for only where the plasmon lies under 5 eV.", "At 633 nm, depending on the polarisation, it reflects 56% along a, 59% along b and 59% along c, a contrast of 4 points by the unrounded values.", "The absorption of a small sphere of it in water has no strong, clear peak between 0.5 and 5 eV, but rises to 45 μm² per μm³ by 5 eV. The sphere's plasmon needs ε₁ near −3.5 and a small ε₂.", "From 2.04 eV to 2.91 eV, ε₁ is negative for one polarisation and positive for another, and that is the widest of several such stretches. But to count as hyperbolic it has to be larger in size than ε₂ in both, and no such range is 0.05 eV wide. Within that stretch it comes nearest at 2.46 eV, where ε is 0.68 + 20i along a, 2.2 + 18i along b and −2.1 + 17i along c."]}, "run_times": {"this_property": ["r²SCAN single point with independent-particle optics (12 atoms, 320 k-points, 160-point k-mesh for the optics, 180 bands, k·p interpolation between the k-points): 1.9 min on 4 vCPUs (AMD EPYC)."]}}